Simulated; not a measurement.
{"formula": "ZrIrCu2", "space_group": "I4/mmm", "property": "Bader charges", "method": {"name": "r²SCAN, with Bader's analysis of the density", "program": "our DFT code", "known_error": "In our tests on over 100 crystals, our DFT code's and VASP's mean charges of an element differed by 0.01 e in the median, and by about 0.3 e at most, in perchlorates, where our DFT code's match a calculation with all the electrons."}, "notes": ["A Bader charge is not an oxidation state: in a salt it's usually smaller, and in an alloy it also counts how the atoms share the space.", "Our own script averages the atoms' charges, and gives any maximum of the density on a bond between two like atoms of a non-metal or metalloid to those atoms.", "Electrons between the atoms, as in an electride, count as an atom's unless the density has a maximum there.", "The values leave out spin–orbit coupling."], "structure": {"cell": {"a": 3.801, "c": 8.067}, "sites": [["Zr", "2a", 0, 0, 0], ["Ir", "2b", 0, 0, 0.5], ["Cu", "4d", 0, 0.5, 0.25]], "relaxed_in": "r²SCAN", "starting_structure": "a calculated one from the Alexandria database"}, "values": {"mean_charges_e": {"Zr": 1.7, "Ir": -1.31, "Cu": -0.19}, "mean_basin_volumes_Å3": {"Zr": 12.1, "Ir": 20.4, "Cu": 12.8}}, "ground_state": {"method": "r²SCAN", "program": "our DFT code", "energy_above_hull_meV_per_atom": 55, "magnetic_order": "none"}, "run_times": {"this_property": ["Our DFT code, r²SCAN single point with Bader charges (4 atoms, 3,888 k-points): 23 s on 4 vCPUs (AMD EPYC)."]}}